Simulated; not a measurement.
{"material": "amorphous SiO₂/largely crystalline HfO₂ with an oxide layer of 50% Ge and 50% Y", "family": "dipole layers between amorphous silica and largely crystalline hafnia", "design": {"dopant": "Y", "codopant": "Ge", "share": 50}, "added_cations_1e14_per_cm2": {"Ge": 3.63, "Y": 3.63}, "method": "Learned potentials made this structure. NEP89 quenched the two films, and PET-MAD relaxed them, and then, with every mass set to 25 u, melted the middle of the stack at 5000 K, held it at 3200 K for 4.5 ps, cooled it to 1400 K in 9 ps and then to 100 K, and relaxed it. r²SCAN at 500 eV (PAW, Γ point, dipole correction) then relaxed it for up to 12 steps, towards 0.12 eV/Å. Atoms tagged 0 stayed where the potentials put them, and those tagged 2 moved as one body. The undoped stacks' and crystalline oxides' values were calculated beforehand in the DFT code, with the same PAW files. A threshold shift is the vacuum step of a blank, which is the same stack with a layer of HfO₂, less this stack's.", "check_against_measurements": "This method missed its check: for six elements, differences between mean shifts were 0.32 V off, where 0.25 was allowed and predicting no change gives 0.44. That supports a large change's direction, and not its size. The other quantities are unchecked. No measured shift was compared for Ge. Measured with Y alone, in other stacks: −0.14 V for 0.1 nm of its oxide, and −0.22 V for 0.7 nm (Zheng et al., IEEE Transactions on Electron Devices, 2022).", "limits": "There is no silicon channel, gate metal or fixed charge, and the layer was put at the interface by hand. The potentials have no explicit long-range electrostatics. PET-MAD's energies favour large dipoles more than r²SCAN's do, so it probably exaggerates differences between layers. The slab's free faces can set its gap. The melt's height is fixed by an assumed volume for each oxide, which the added thickness mostly repeats.", "note": "This is one small glass. Its step scatters from glass to glass by 0.6 to 1.2 V, depending on the layer, so only the mean of many is a prediction. A state's shares are as the DFT code divides it among the atoms, and another division would give other shares.", "zero_of_the_shifts": "The blank only adds HfO₂ to HfO₂, which should shift nothing, yet its vacuum step lies 0.26 ± 0.05 V from that of the stack with no layer, for an unknown cause. So the zero of these shifts is unsure by about that much, and those from the blank were mostly more negative than the measured ones. This layer's mean shift is negative from the blank and positive from the stack with no layer, so the calculation doesn't show which way it moves a threshold.", "threshold_shift_of_all_cells_V": {"mean": -0.162, "standard_error": 0.073, "cells": 127, "mean_from_the_stack_with_no_layer": 0.098}, "r2SCAN": {"vacuum_step_hafnia_less_silica_eV": -2.384, "slab_gap_eV": 3.7, "highest_filled_state_shares": {"Si": 0.03, "O": 0.95, "Hf": 0.0, "Y": 0.02, "Ge": 0.0}, "lowest_empty_state_shares": {"Si": 0.0, "O": 0.4, "Hf": 0.6, "Y": 0.0, "Ge": 0.0}, "threshold_shift_V": 0.471, "largest_force_left_eV_per_angstrom": 0.105, "dopants": {"Ge": {"effective_coordination_number": 4.06, "oxygen_bond_angstrom": 1.764, "share_of_its_oxygens_on_Si": 0.27, "share_of_its_oxygens_on_Hf": 0.53}, "Y": {"effective_coordination_number": 5.49, "oxygen_bond_angstrom": 2.258, "share_of_its_oxygens_on_Si": 0.33, "share_of_its_oxygens_on_Hf": 0.61}}, "Si_O_Si_bridges": 42, "oxygens_on_one_Si": 12, "O_O_bonds": 0}, "structure_from_the_learned_potentials": {"cell_angstrom": [10.5, 10.5, 29.0], "elements": "Si Si O O O O Si Si O Si Si Si O O Si O O O O O Si Si Si O Si Si O O Si Si O Si O O O O O Si Si O O O O O O O O O O O Si O Si O O O Si O O O Si O O O O O O O O Si Si O O O O O O O O Hf Hf O Hf Hf O O Hf O O Hf Hf O O O Hf O O O O O O O Hf O O Hf Hf Hf Hf O O Hf Hf O O O Hf Hf O O O O O O Hf O O Hf Hf O O O O Hf O O Hf O O O Hf O Hf O O O O O Y Y O O Y O O Ge O Ge O Ge O Ge Y O O O", "tags": "0101000101110111110101010110000011101111000110111011010110100001100110101222221122222221122112121212111111122221122122211121221212122111112211111111111111111111111111", "positions_angstrom": [[0.085, 1.847, 6.252], [1.033, 8.158, 9.276], [5.733, 1.923, 8.914], [0.025, 4.822, 12.06], [9.48, 2.924, 5.62], [9.494, 8.159, 6.192], [8.336, 3.964, 6.247], [2.368, 7.621, 13.867], [6.788, 7.422, 5.962], [3.515, 0.738, 12.334], [6.825, 1.186, 9.936], [3.958, 3.659, 11.383], [6.843, 3.628, 5.673], [6.785, 10.021, 15.697], [5.368, 9.249, 10.619], [2.696, 4.516, 11.92], [6.018, 8.449, 11.859], [10.411, 9.723, 13.077], [8.656, 5.58, 6.143], [6.129, 6.362, 15.542], [0.212, 9.227, 6.543], [9.358, 4.384, 11.043], [4.4, 2.756, 8.519], [8.117, 3.741, 11.854], [8.275, 7.118, 6.624], [8.828, 6.973, 9.66], [1.036, 9.047, 10.629], [4.267, 8.167, 5.18], [3.259, 9.254, 5.931], [3.869, 7.798, 8.299], [1.657, 8.867, 5.819], [5.261, 3.991, 5.934], [6.75, 1.417, 11.538], [8.57, 5.465, 10.133], [2.318, 8.775, 12.796], [4.216, 2.88, 5.309], [1.57, 6.309, 13.445], [6.737, 0.694, 16.749], [7.398, 7.685, 12.232], [3.688, 3.406, 9.806], [1.594, 2.156, 5.703], [10.28, 0.24, 6.056], [2.362, 7.375, 8.727], [4.704, 8.123, 9.642], [1.917, 0.649, 12.018], [8.092, 7.309, 8.244], [8.3, 1.578, 9.325], [4.01, 2.251, 12.149], [5.402, 4.358, 11.64], [3.715, 9.208, 7.501], [6.804, 4.514, 12.461], [8.336, 7.882, 10.896], [5.203, 6.975, 5.859], [7.093, 6.099, 12.535], [8.313, 3.641, 7.828], [3.86, 0.478, 13.921], [1.19, 9.695, 12.094], [0.012, 2.103, 7.853], [10.43, 7.01, 9.464], [4.516, 6.73, 7.299], [3.172, 1.799, 5.98], [5.078, 5.465, 5.234], [3.427, 1.845, 7.591], [8.011, 8.286, 13.565], [10.054, 3.405, 9.98], [3.462, 0.288, 5.423], [4.916, 3.97, 7.546], [4.265, 10.248, 11.296], [6.444, 10.092, 9.745], [9.313, 2.744, 8.721], [1.419, 4.798, 12.876], [0.502, 9.185, 8.161], [1.689, 8.131, 15.274], [4.36, 4.189, 22.007], [1.883, 2.434, 23.765], [4.692, 5.939, 23.818], [9.942, 2.432, 23.819], [1.883, 5.936, 23.765], [6.588, 2.116, 16.03], [9.572, 5.65, 18.031], [3.249, 9.436, 22.292], [7.132, 9.438, 23.763], [5.837, 7.685, 23.393], [0.586, 4.181, 23.394], [4.36, 0.687, 22.008], [1.832, 7.687, 21.806], [0.585, 7.682, 23.393], [2.92, 9.312, 20.147], [0.066, 0.704, 18.157], [0.588, 0.682, 23.394], [8.5, 9.435, 22.291], [0.922, 5.591, 16.539], [5.497, 4.422, 17.906], [9.612, 0.683, 22.007], [2.414, 4.134, 15.86], [7.082, 7.682, 21.806], [2.894, 0.636, 18.4], [1.883, 9.434, 23.765], [7.986, 0.731, 17.926], [7.134, 5.938, 23.766], [4.107, 4.465, 14.81], [0.358, 9.34, 19.8], [6.822, 4.228, 19.642], [5.781, 2.446, 19.774], [1.217, 0.605, 15.204], [1.433, 7.64, 19.798], [1.561, 4.102, 19.706], [3.248, 5.938, 22.292], [5.835, 0.685, 23.394], [4.691, 9.435, 23.818], [7.13, 2.434, 23.763], [4.082, 9.448, 18.346], [9.492, 9.423, 18.204], [9.943, 5.933, 23.816], [1.832, 4.185, 21.808], [5.637, 9.485, 19.876], [8.499, 2.432, 22.293], [8.499, 5.933, 22.291], [4.689, 2.439, 23.82], [8.234, 9.54, 20.068], [0.41, 2.38, 20.064], [7.944, 8.102, 17.972], [9.61, 4.181, 22.008], [8.243, 2.353, 20.178], [3.249, 2.438, 22.291], [7.082, 0.684, 21.807], [0.133, 3.885, 18.11], [5.834, 4.186, 23.395], [9.482, 2.334, 18.608], [7.079, 4.187, 21.809], [8.244, 5.937, 19.792], [1.832, 0.688, 21.807], [9.61, 7.684, 22.004], [6.799, 7.741, 19.604], [3.37, 6.168, 16.442], [2.978, 5.945, 20.128], [6.781, 0.646, 19.758], [0.455, 5.872, 19.736], [4.361, 7.687, 22.005], [9.942, 9.433, 23.818], [1.502, 0.623, 19.752], [0.144, 7.646, 17.85], [4.217, 5.953, 18.503], [2.829, 4.241, 18.076], [3.136, 2.226, 16.16], [9.583, 9.41, 16.047], [8.993, 1.189, 14.423], [5.233, 7.685, 18.163], [4.156, 2.43, 18.279], [7.053, 1.496, 13.676], [8.119, 3.892, 18.05], [5.536, 0.542, 17.898], [7.751, 7.97, 15.631], [3.649, 9.779, 16.377], [3.966, 7.338, 13.962], [10.163, 10.453, 14.698], [8.579, 5.9, 16.352], [1.607, 7.178, 16.719], [2.939, 2.524, 20.17], [4.52, 6.141, 15.055], [1.403, 3.846, 14.189], [2.944, 0.569, 15.452], [6.982, 4.352, 16.071], [6.749, 3.763, 13.906], [2.63, 7.74, 18.126], [5.705, 5.94, 19.943]]}, "structure_after_r2SCAN": {"cell_angstrom": [10.5, 10.5, 29.0], "elements": "Si Si O O O O Si Si O Si Si Si O O Si O O O O O Si Si Si O Si Si O O Si Si O Si O O O O O Si Si O O O O O O O O O O O Si O Si O O O Si O O O Si O O O O O O O O Si Si O O O O O O O O Hf Hf O Hf Hf O O Hf O O Hf Hf O O O Hf O O O O O O O Hf O O Hf Hf Hf Hf O O Hf Hf O O O Hf Hf O O O O O O Hf O O Hf Hf O O O O Hf O O Hf O O O Hf O Hf O O O O O Y Y O O Y O O Ge O Ge O Ge O Ge Y O O O", "tags": "0101000101110111110101010110000011101111000110111011010110100001100110101222221122222221122112121212111111122221122122211121221212122111112211111111111111111111111111", "positions_angstrom": [[0.085, 1.847, 6.252], [1.03, 8.143, 9.249], [5.733, 1.923, 8.914], [-0.058, 4.856, 12.057], [9.48, 2.924, 5.62], [9.494, 8.159, 6.192], [8.336, 3.964, 6.247], [2.426, 7.615, 13.718], [6.788, 7.422, 5.962], [3.547, 0.746, 12.228], [6.836, 1.166, 9.888], [3.917, 3.675, 11.343], [6.843, 3.628, 5.673], [6.88, 10.066, 15.467], [5.398, 9.251, 10.557], [2.629, 4.509, 11.847], [6.048, 8.486, 11.823], [10.435, 9.751, 12.991], [8.656, 5.58, 6.143], [6.175, 6.3, 15.365], [0.212, 9.227, 6.543], [9.326, 4.384, 11.001], [4.4, 2.756, 8.519], [8.059, 3.72, 11.75], [8.275, 7.118, 6.624], [8.846, 6.961, 9.625], [1.027, 9.04, 10.587], [4.267, 8.167, 5.18], [3.259, 9.254, 5.931], [3.869, 7.798, 8.299], [1.657, 8.867, 5.819], [5.261, 3.991, 5.934], [6.752, 1.366, 11.497], [8.555, 5.46, 10.087], [2.362, 8.804, 12.695], [4.216, 2.88, 5.309], [1.565, 6.326, 13.35], [6.855, 0.678, 16.587], [7.414, 7.682, 12.159], [3.652, 3.403, 9.778], [1.594, 2.156, 5.703], [10.28, 0.24, 6.056], [2.362, 7.375, 8.727], [4.723, 8.098, 9.633], [1.946, 0.67, 11.931], [8.092, 7.309, 8.244], [8.313, 1.572, 9.317], [4.014, 2.274, 12.113], [5.348, 4.405, 11.582], [3.715, 9.208, 7.501], [6.767, 4.514, 12.368], [8.362, 7.883, 10.848], [5.203, 6.975, 5.859], [7.076, 6.096, 12.457], [8.313, 3.641, 7.828], [3.928, 0.424, 13.792], [1.216, 9.721, 12.014], [0.012, 2.103, 7.853], [10.446, 6.976, 9.437], [4.516, 6.73, 7.299], [3.172, 1.799, 5.98], [5.078, 5.465, 5.234], [3.427, 1.845, 7.591], [8.073, 8.256, 13.477], [10.065, 3.4, 9.979], [3.462, 0.288, 5.423], [4.916, 3.97, 7.546], [4.288, 10.279, 11.171], [6.48, 10.072, 9.674], [9.313, 2.744, 8.721], [1.368, 4.811, 12.809], [0.502, 9.185, 8.161], [1.799, 8.139, 15.143], [4.512, 4.128, 21.808], [2.035, 2.373, 23.566], [4.844, 5.878, 23.62], [10.094, 2.371, 23.621], [2.035, 5.875, 23.567], [6.633, 2.13, 15.954], [9.75, 5.563, 17.814], [3.401, 9.375, 22.093], [7.284, 9.376, 23.565], [5.989, 7.624, 23.195], [0.738, 4.12, 23.196], [4.512, 0.626, 21.809], [1.984, 7.626, 21.608], [0.737, 7.622, 23.194], [3.059, 9.243, 19.962], [0.206, 0.634, 17.99], [0.74, 0.621, 23.196], [8.652, 9.374, 22.093], [1.023, 5.569, 16.405], [5.661, 4.382, 17.725], [9.764, 0.622, 21.808], [2.485, 4.074, 15.704], [7.234, 7.621, 21.608], [3.047, 0.586, 18.239], [2.035, 9.373, 23.566], [8.117, 0.697, 17.732], [7.286, 5.877, 23.568], [4.094, 4.412, 14.563], [0.5, 9.278, 19.634], [6.98, 4.181, 19.445], [5.947, 2.391, 19.565], [1.29, 0.568, 15.11], [1.566, 7.58, 19.613], [1.724, 4.032, 19.506], [3.4, 5.877, 22.093], [5.987, 0.624, 23.196], [4.843, 9.374, 23.62], [7.282, 2.373, 23.565], [4.216, 9.382, 18.167], [9.626, 9.363, 18.032], [10.095, 5.872, 23.618], [1.984, 4.124, 21.61], [5.774, 9.423, 19.716], [8.651, 2.371, 22.094], [8.651, 5.872, 22.093], [4.841, 2.378, 23.621], [8.382, 9.499, 19.897], [0.56, 2.329, 19.878], [8.036, 8.102, 17.806], [9.762, 4.12, 21.809], [8.403, 2.291, 19.988], [3.401, 2.376, 22.093], [7.234, 0.624, 21.609], [0.328, 3.782, 17.878], [5.986, 4.126, 23.197], [9.641, 2.275, 18.419], [7.231, 4.126, 21.61], [8.387, 5.892, 19.623], [1.984, 0.626, 21.608], [9.762, 7.623, 21.806], [6.922, 7.684, 19.428], [3.466, 6.115, 16.252], [3.127, 5.891, 19.938], [6.927, 0.582, 19.57], [0.606, 5.795, 19.521], [4.513, 7.626, 21.806], [10.094, 9.372, 23.62], [1.639, 0.56, 19.561], [0.272, 7.61, 17.681], [4.362, 5.89, 18.308], [2.995, 4.191, 17.89], [3.226, 2.176, 16.001], [9.647, 9.384, 15.907], [9.058, 1.235, 14.382], [5.368, 7.625, 17.979], [4.33, 2.374, 18.06], [7.091, 1.456, 13.591], [8.305, 3.857, 17.871], [5.676, 0.446, 17.737], [7.77, 7.95, 15.509], [3.763, 9.739, 16.221], [4.014, 7.277, 13.762], [10.212, 10.471, 14.598], [8.678, 5.905, 16.205], [1.736, 7.148, 16.55], [3.103, 2.477, 19.973], [4.577, 6.064, 14.828], [1.356, 3.848, 14.113], [3.02, 0.516, 15.309], [7.118, 4.34, 15.91], [6.736, 3.742, 13.804], [2.765, 7.684, 17.949], [5.838, 5.874, 19.762]]}, "run_times": ["melt and quench of 2 cells with the learned potential PET-MAD, 64 runs (166 atoms): 2,985 to 5,822 s each on 4 vCPUs (AMD EPYC, Intel Xeon).", "r²SCAN relaxation, 128 runs (166 atoms): 103 to 894 s each on 16 vCPUs (AMD EPYC, Intel Xeon).", "HSE06 single point, 4 runs (166 atoms): 470 to 863 s each on 16 vCPUs (AMD EPYC, Intel Xeon)."]}